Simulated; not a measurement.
{"formula": "TbAuSn", "space_group": "P6_3mc", "property": "Seebeck coefficient against doping and temperature", "of": {"carriers": "holes"}, "method": {"name": "Boltzmann equation at a constant relaxation time, on r²SCAN's bands with spin–orbit coupling", "program": "VASP 6.6.1 and BoltzTraP2 26.3.1", "known_error": "In our tests on six undoped semimetals at 300 K, it had the wrong sign in four, and missed the measured coefficients by 9 to 177 μV/K. In later tests with our DFT code on ScAs and WSi₂, whose bands overlap by over 1 eV, it had the right signs, and missed their small coefficients by up to 7 μV/K. Our only test on a doped crystal whose bands overlap by over 0.1 eV in r²SCAN was Cu₃SbSe₄, which is really a semiconductor, and there it missed measured coefficients by up to 340 μV/K."}, "notes": ["The bands are VASP's, with its own PAW files, since our DFT code can't give spin–orbit coupling with the PAW files that we made to hold 4f in the core. So their gap without the coupling can differ from the ground state's.", "Each mass is that of one parabolic band with as many holes and the same conductivity or Seebeck coefficient. Those are of the holes alone, and count the undoped crystal's own among them. The Seebeck mass is null where no such band was found.", "The values without an axis are for grains of all orientations side by side.", "While one sign of carrier conducts, the coefficient depends on how the relaxation time changes with energy, and not on its length. The second set of values has scattering in proportion to the density of states, which in doped crystals missed measurements by more, nearly always falling short, and sometimes had the wrong sign. Among undoped semimetals it had the measured sign in CoSi, NbP, NbAs, TaAs and ScAs, but on r²SCAN's bands not in Fe₂VAl.", "Doping only moves the Fermi level in the static crystal's bands, which is crude at 10²¹ per cm³. Phonon drag and polarons are left out, and whether the crystal can be so doped or so heated isn't calculated.", "The remaining notes are on the crystal's structure and ground state.", "A real form can lie above another if it is made at high pressure or temperature. DFT can also misrank two forms, as r²SCAN puts rutile above anatase, and hcp Co above bcc.", "Tb is calculated as trivalent, with its 4f electrons held in the core, so their moment and levels are left out. Its PAW file is pslibrary's, regenerated with an added f projector that was set by agreement with VASP.", "The ground state's values with spin–orbit coupling are our DFT code's without it, plus the changes that VASP finds in r²SCAN, since our DFT code can't add it with our PAW files that hold 4f electrons in the core."], "caution": "Some of these results are doubtful; see the notes after them.", "values": {"net_doping_per_cm3": [1e+18, 1e+19, 1e+20, 1e+21], "seebeck_coefficient_microvolt_per_K": {"300 K": [-17, -16, -12, 2], "600 K": [-21, -20, -13, 10], "900 K": [-20, -20, -13, 22]}, "seebeck_coefficient_with_scattering_by_density_of_states_microvolt_per_K": {"300 K": [89, 90, 94, -29], "600 K": [94, 93, 81, -47], "900 K": [70, 69, 59, -50]}, "seebeck_coefficient_by_axis_microvolt_per_K": {"a": {"300 K": [-13, -13, -9, -3], "600 K": [-14, -13, -8, 2], "900 K": [-11, -11, -6, 12]}, "c": {"300 K": [-39, -38, -31, 21], "600 K": [-60, -59, -46, 44], "900 K": [-68, -67, -52, 64]}}, "conductivity_over_relaxation_time_1e18_per_ohm_m_s": {"300 K": [48, 48, 46, 67], "600 K": [50, 50, 49, 67], "900 K": [54, 54, 53, 67]}, "conductivity_over_relaxation_time_by_axis_1e18_per_ohm_m_s": {"a": {"300 K": [62, 62, 60, 82], "600 K": [64, 64, 63, 81], "900 K": [68, 68, 68, 81]}, "c": {"300 K": [21, 21, 19, 37], "600 K": [23, 23, 21, 38], "900 K": [26, 26, 25, 38]}}, "undoped_seebeck_coefficient_microvolt_per_K": {"300 K": -17, "600 K": -21, "900 K": -21}, "undoped_seebeck_coefficient_with_scattering_by_density_of_states_microvolt_per_K": {"300 K": 89, "600 K": 94, "900 K": 70}, "undoped_seebeck_coefficient_by_axis_microvolt_per_K": {"a": {"300 K": -13, "600 K": -14, "900 K": -11}, "c": {"300 K": -39, "600 K": -61, "900 K": -68}}, "undoped_conductivity_over_relaxation_time_1e18_per_ohm_m_s": {"300 K": 48, "600 K": 50, "900 K": 54}, "undoped_conductivity_over_relaxation_time_by_axis_1e18_per_ohm_m_s": {"a": {"300 K": 62, "600 K": 64, "900 K": 68}, "c": {"300 K": 21, "600 K": 23, "900 K": 26}}, "undoped_carriers_of_each_sign_per_cm3": {"300 K": 2.4e+20, "600 K": 2.7e+20, "900 K": 3.2e+20}, "fermi_level_below_the_valence_band_top_eV": {"300 K": [0.64, 0.64, 0.66, 1.12], "600 K": [0.67, 0.68, 0.7, 1.1], "900 K": [0.71, 0.71, 0.74, 1.08]}, "conductivity_mass_in_electron_masses": {"300 K": [0.18, 0.18, 0.18, 0.42], "600 K": [0.19, 0.19, 0.2, 0.42], "900 K": [0.21, 0.21, 0.22, 0.42]}, "seebeck_mass_in_electron_masses": {"300 K": [0.19, 0.19, 0.2, null], "600 K": [0.2, 0.2, 0.2, 0.16], "900 K": [0.2, 0.2, 0.2, 0.26]}, "highest_power_factor_over_relaxation_time_1e10_W_per_m_K2_s": {"300 K": 0.61, "600 K": 1.4, "900 K": 3.2}, "doping_at_that_power_factor_per_cm3": {"300 K": 4e+20, "600 K": 5e+20, "900 K": 1e+21}, "seebeck_coefficient_at_that_power_factor_microvolt_per_K": {"300 K": 11, "600 K": 15, "900 K": 22}, "overlap_of_these_bands_eV": 0.71}, "structure": {"cell": {"a": 4.673, "c": 7.479}, "sites": [["Tb", "2a", 0, 0, 0], ["Au", "2b", "1/3", "2/3", 0.1701], ["Sn", "2b", "1/3", "2/3", 0.7741]], "relaxed_in": "r²SCAN", "starting_structure": "a calculated one from the Materials Project"}, "ground_state": {"method": "r²SCAN", "program": "our DFT code", "energy_above_hull_meV_per_atom": 52, "magnetic_order_without_4f_moments": "none"}, "notes_on_the_results": {"notes": ["The undoped crystal's own electrons and holes change the coefficient by 10 μV/K or more up to 10²⁰ per cm³ at 300 K, up to 10²⁰ at 600 K and up to 10²⁰ at 900 K, and the second set's often at heavier doping and lower temperature too. Those values, of which some even have their sign reversed, hang on the overlap, and on giving electrons and holes the same relaxation time. r²SCAN can close a real gap. In our DFT code and without spin–orbit coupling, HSE06 gives these bands no gap.", "The bands have an overlap of 0.71 eV, against an overlap of 0.70 eV without spin–orbit coupling. A narrow gap or an overlap can change much with the method, and these results with it. The 4f electrons of Tb are held in the core. That leaves out their moments, which would scatter the carriers, and their levels, which may lie in the gap and trap them.", "Within 0.3 eV of their top, the valence bands have maxima at a point near k = (0, 0, 0.15) (2 valleys). Here k is in the reciprocal axes of the conventional cell. Valleys with a barrier of under 15 meV between them count as one.", "BoltzTraP2 interpolated the bands from 670 k-points that symmetry leaves distinct, and misses further points in and around the overlap by about 3 meV.", "If the real crystal has a gap, even HSE06 may leave it too narrow or closed, since the structure was relaxed without one, which can move the bonds that set it.", "The undoped values hang on the overlap, and the coefficient above all on the assumption that electrons and holes have the same relaxation time. At 300, 600 and 900 K the two sets disagree even in its sign, so the bands alone don't settle it.", "The highest power factor is sought among the dopings of 10¹⁷ to 10²¹ per cm³ that give the coefficient the carriers' own sign, and leave the Fermi level within 0.5 eV of the overlap. At 900 K it is still rising at one of those limits. At 300, 600 and 900 K its coefficient is under 100 μV/K in size, so the carriers' own conduction of heat would leave a poor thermoelectric.", "The remaining notes are on the crystal's structure and ground state.", "The crystal lies 52 meV per atom above another structure of this formula, one built by analogy with a form of GdAuSn, in space group F-43m."]}, "run_times": {"this_property": ["VASP, r²SCAN single point, 2 runs (6 atoms): 44 s (48 k-points, light settings) and 2.5 min (486 k-points) on 4 vCPUs (AMD EPYC).", "VASP, r²SCAN single point with band energies (6 atoms, 486 k-points, bands at 88 k-points): 2.5 min on 16 vCPUs (AMD EPYC).", "VASP, r²SCAN+SOC single point with band energies, 4 runs (6 atoms, 486 k-points): from 18 min (bands at 30 k-points) to 79 min (bands at 246 k-points) on 16 vCPUs (AMD EPYC), summing to 3.2 h.", "BoltzTraP2, band interpolation and Boltzmann transport (6 atoms, 20 bands, 670 irreducible k-points): 39 s on 4 vCPUs (AMD EPYC).", "BoltzTraP2, band interpolation and search for valleys (6 atoms, 20 bands, 670 irreducible k-points): 26 s on 4 vCPUs (AMD EPYC).", "Together these used 52 vCPU-hours."]}}